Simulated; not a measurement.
{"formula": "Y4GaGeN", "space_group": "Cmcm", "property": "electric field gradients and quadrupole couplings", "method": {"name": "r²SCAN", "program": "dft", "known_error": "In our tests on 74 crystals, 83 quadrupole couplings of various elements lay typically 10% from the measured ones, and within 25% four times in five, though small ones can be far off."}, "notes": ["The gradients are for atoms at rest. Vzz is the tensor's principal value of largest size. A coupling is the size of eQVzz/h, for the isotope's tabulated quadrupole moment Q (Stone, IAEA, INDC(NDS)-0833, 2021). A site's number counts its element's sites in the structure's order."], "caution": "Some of these results are doubtful; see the notes after them.", "structure": {"cell": {"a": 6.491, "b": 15.372, "c": 6.49}, "sites": [["Y", "4c", 0, 0.0813, 0.25], ["Y", "4c", 0, 0.4198, 0.25], ["Y", "8d", 0.25, 0.25, 0], ["Ga", "4c", 0, 0.6133, 0.25], ["Ge", "4c", 0, 0.8876, 0.25], ["N", "4c", 0, 0.248, 0.25]], "relaxed_in": "r²SCAN", "starting_structure": "a calculated one from the Alexandria database"}, "values": {"sites": {"Y1": {"Vzz_1e21_V_per_m2": -6.79, "asymmetry": 0.46}, "Y2": {"Vzz_1e21_V_per_m2": -5.82, "asymmetry": 0.52}, "Y3": {"Vzz_1e21_V_per_m2": -19.9, "asymmetry": 0.17}, "Ga": {"Vzz_1e21_V_per_m2": -3.31, "asymmetry": 0.04, "Vzz_axis": "along b (towards a neighbouring Y)", "isotope": "69Ga", "quadrupole_coupling_size_MHz": 13.7, "highest_NQR_line_MHz": 6.85}, "Ge": {"Vzz_1e21_V_per_m2": -5.73, "asymmetry": 0.01, "isotope": "73Ge", "quadrupole_coupling_size_MHz": 27.2, "highest_NQR_line_MHz": 4.53}, "N": {"Vzz_1e21_V_per_m2": 3.97, "asymmetry": 0.0, "isotope": "14N", "quadrupole_coupling_size_MHz": 1.96, "highest_NQR_line_MHz": 1.47}}}, "ground_state": {"method": "r²SCAN", "program": "dft", "energy_above_hull_meV_per_atom": 69, "magnetic_order": "none"}, "notes_on_the_results": {"notes": ["By Löwdin's projections, Ga's p orbital along the axis of Vzz holds 0.99 electrons, and the two across it 0.93 each on average. These counts move charge from anions to cations, so they compare only between sites with like neighbours, and to about 0.03 electron. In our tests an imbalance of under 0.2 electron followed the gradient poorly.", "At Y1, Y2, Y3, Ge and N, a coarser mesh of k-points may change the gradient by up to a quarter, or by 0.04 × 10²¹ V/m² where it is small.", "The remaining notes are on the crystal's structure and ground state.", "The ground state's bands, in r²SCAN, touch or overlap only slightly, and that functional can close a real gap."]}, "run_times": {"this_property": ["r²SCAN single point with electric field gradients, 2 runs (14 atoms): 13 s (288 k-points) and 16 s (600 k-points) on 16 vCPUs.", "r²SCAN single point (14 atoms, 288 k-points): 13 s on 16 vCPUs (AMD EPYC).", "Together these used 11 vCPU-minutes."]}}